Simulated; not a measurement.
{"property": "adsorption energy", "adsorbate": "InMe3", "adsorbate_name": "trimethylindium", "adsorbate_formula": "C3H9In", "surface": "bare Au(111)", "series": ["Adsorption of the compounds MMe3 on bare Au(111), changing the central atom M", "Adsorption of InMe3 on the close-packed faces of bare metals, changing the metal"], "definition": "The energy of the slab with one adsorbate, less those of the relaxed clean slab and the free adsorbate, so that a negative one means binding. It has no zero-point, thermal or spin–orbit term.", "method": "Plane-wave PAW DFT, with a dipole correction and Gaussian smearing of 0.2 eV, extrapolated to none. r²SCAN+rVV10 relaxed the slabs at a cutoff of 570 eV with a shifted 2×2 mesh, and their energies are single points with a shifted 4×4 mesh. rev-vdW-DF2 and vdW-DF2 each relaxed the lowest structure and its references again, with no search of its own (so a looser form may be lower in it) and with the slab scaled to its own lattice, at 510 eV (570 for vdW-DF2). The free adsorbate is in a box, at Γ with 0.01 eV of smearing, relaxed from a conformer that the learned potential OrbMol chose. The DFT code's cutoffs are the middle of a smooth edge, and its single points have its search for lower electronic states. The slab's runs have no spin.", "slab": "The slab was cut from the bulk crystal, with 4 atomic layers. The lowest 2 are held at the bulk's places. Its cell has 64 Au, and one adsorbate on one side, which is 0.86 per nm².", "search": "The learned potential PET-MAD with D3 and another learned potential proposed poses from 240 starts and 48 further moves. DFT took a few steps in 10 trials, and went on to relax 4. The search was for the whole molecule, and didn't look for its reactions, whose products may lie much lower. Starts were put in contact, so a barrier may lie between the gas and a structure here.", "known_errors": "Against 16 measured energies of NH₃ and small organic molecules on Cu, Ag, Au and Pt, r²SCAN+rVV10 failed our check. It missed them by 0.22 eV on average (31% of their mean), always binding too strongly, and changes between like cases by 0.22 eV (42%). The other methods' errors in the energies were 11% in rev-vdW-DF2, 34% in vdW-DF2 and 55% in RPBE (4 cases). None of those adsorbates had In. Against the RPA on its own structures, on Cu, Ru, Mo and TiN, r²SCAN+rVV10 bound molecules more strongly by 0.42 eV on average (44%, in 38 cases), and atoms and radicals by 0.45 eV (12%, in 17). rev-vdW-DF2 did so by 21% and 13%. In 70 random cases, two searches that were at least as thorough as this one differed by over 0.05 eV in five (by up to 1.2 eV, or about 50%), and in a sixth only one of them found a minimum with the molecule whole. So a lower structure is missed in a few per cent or more. In 25 cases, 1.3 to 2 times the area moved the energy by 0.02 eV on average (1%), and 0.19 at most. On ten metallic faces two more held layers moved CO's and O's energies by 0.06 eV on average (2%), and by 0.13 at most.", "notes": ["The slab lacks the real face's herringbone reconstruction."], "adsorption_energy_eV": {"r²SCAN+rVV10": -1.11, "rev-vdW-DF2": -0.79, "vdW-DF2": -0.59}, "agreement": "The 3 functionals agree on the sign. They span 0.52 eV, or 47% of r²SCAN+rVV10's value.", "lower_product_from_another_start": {"about": "So in r²SCAN+rVV10 the whole adsorbate is at best metastable. The barrier to this wasn't calculated and may be high, and other products may lie lower.", "binding": "It is split into C2H6In (bonded to the surface's Au) and CH3 (bonded to the surface's Au). Within the adsorbate 1 In–C bond opened.", "energy_from_the_same_zero_eV": {"r²SCAN+rVV10": -1.59, "rev-vdW-DF2": -1.32, "vdW-DF2": -1.03}}, "log10_of_the_desorption_rate_per_s": {"about": "Only an estimate, which takes the binding energy for the barrier. Its prefactor of 1e16 per second is assumed, and could be off by two or three powers of ten. Each 0.1 eV of error in the energy is about another, and r²SCAN+rVV10 mostly binds too strongly, so the true rate is probably higher, and may lie outside the range. A reaction may come first.", "150 °C": {"r²SCAN+rVV10": 3, "range_over_the_functionals": [3, 9]}, "300 °C": {"r²SCAN+rVV10": 6, "range_over_the_functionals": [6, 11]}}, "in_r²SCAN+rVV10": {"geometry": {"about": "A bond here is a distance within 0.4 Å of the sum of two covalent radii, or 0.3 Å with H.", "binding": "Its In is bonded to 3 Au of the surface, in a hollow with no atom of the next layer beneath it.", "bonds_to_the_surface": {"adsorbate In (which had bonds to 3 C) to surface Au": {"ang": [3.01, 3.03, 3.03], "bond_index_ICOBI": [0.19, 0.18, 0.18]}}, "height_of_its_lowest_In_over_the_outermost_Au_ang": 2.52, "its_most_changed_bonds_free_and_adsorbed_ang": {"In–C": [[2.169, 2.212], [2.169, 2.211], [2.169, 2.209]]}, "angles_free_and_adsorbed_deg": {"at its bonded In": [[119.3, 120.0, 120.7], [113.4, 113.5, 113.6]]}, "largest_move_in_the_slab_but_for_H_ang": {"Au": 0.02}, "shortest_distance_to_its_periodic_images_ang": 6.07}, "parts_of_the_energy_eV": {"straining_the_slab": 0.01, "straining_the_adsorbate": 0.32, "between_its_periodic_images_without_the_slab": 0.0, "joining_the_two_in_those_shapes": -1.44}, "rVV10's_term_within_the_whole_eV": -0.58, "bader_charges_e": {"net_on_the_adsorbate's_atoms": 0.07, "at_its_closest_bonds_before_and_after": {"adsorbate In (which had bonds to 3 C)": [1.23, 1.18], "surface Au": [-0.03, -0.05]}}, "dipole_of_the_free_adsorbate_debye": 0.01, "work_function_clean_and_covered_eV": [5.26, 5.08], "d_band_centre_of_the_clean_site_from_the_fermi_level_eV": {"Au": -3.66}, "other_relaxed_structures": [{"binding": "Its In is bonded to 3 Au of the surface, in a hollow with an atom of the next layer beneath it.", "closest_bonds": ["adsorbate In (which had bonds to 3 C) to surface Au, 3.02 Å", "adsorbate In (which had bonds to 3 C) to surface Au, 3.04 Å"], "energy_from_the_same_zero_eV": -1.1}], "structure": {"about": "In Å, from the slab's nearest atom, with z along the outward normal.", "cell_ang": [[11.597, 0.0, 0.0], [-5.799, 10.044, 0.0], [0.0, 0.0, 28.0]], "adsorbate": ["In 1.44 -0.84 2.51", "C -0.42 0.21 3.08", "H -0.36 0.17 4.17", "H -1.33 -0.31 2.76", "H -0.46 1.25 2.77", "C 3.28 0.25 3.08", "H 3.30 1.29 2.75", "H 4.20 -0.25 2.78", "H 3.21 0.23 4.17", "C 1.47 -2.97 3.09", "H 1.46 -2.91 4.18", "H 0.58 -3.52 2.77", "H 2.36 -3.51 2.77"], "nearest_atoms_of_the_slab": ["Au 0.00 0.00 0.00", "Au 1.47 -2.54 0.00", "Au 2.93 0.00 0.00", "Au -2.90 -0.01 -0.01", "Au -1.44 2.51 -0.01", "Au 4.37 2.51 -0.02", "Au 0.01 -5.04 -0.02", "Au 2.92 -5.04 -0.01", "Au 5.83 -0.01 -0.01", "Au 1.47 2.52 -0.02", "Au -1.45 -2.53 -0.02", "Au 4.38 -2.53 -0.02"]}}, "as_the_other_functionals_relaxed_it": {"rev-vdW-DF2": {"lattice_longer_by_percent": 0.8, "bond_from_its_In_to_Au_ang": 3.06}, "vdW-DF2": {"lattice_longer_by_percent": 6.2, "binding": "Its In is near enough to the surface's Au for a long or partial bond.", "distance_from_its_In_to_Au_ang": 3.26}}, "orbital_levels_from_the_vacuum_eV": {"about": "An empty level within 1.2 eV of the vacuum is left out.", "r²SCAN+rVV10": {"free_adsorbate": {"highest_filled": -6.04, "lowest_empty": -1.29}}}, "runs_below": "They are those on the slab with its adsorbate, and any that ran out of memory. The references' had like inputs, and are left out with their warnings. The first steps were stopped after six on purpose, which the DFT code can call a failure.", "run_times": ["relaxations with a learned potential, and not DFT (77 atoms): 16 s on one shared H100.", "search for poses with the learned potential PET-MAD-S 1.6.0 and D3 (77 atoms): 663 s on 16 vCPUs (Intel Xeon).", "r²SCAN+rVV10 first steps from several poses in the DFT code, 3 runs (77 atoms): 505 to 2,166 s each on 8 vCPUs (AMD EPYC, Intel Xeon).", "r²SCAN+rVV10 relaxation, 3 runs (77 atoms): 148 to 1,361 s each on 8 vCPUs (Intel Xeon).", "r²SCAN+rVV10 single point, 3 runs (77 atoms): 256 to 865 s each on 16 vCPUs (AMD EPYC, Intel Xeon).", "rev-vdW-DF2 relaxation, 2 runs (77 atoms): 228 to 237 s each on 8 vCPUs (Intel Xeon).", "rev-vdW-DF2 single point, 2 runs (77 atoms): 123 to 158 s each on 16 vCPUs (Intel Xeon).", "vdW-DF2 relaxation, 2 runs (77 atoms): 1,304 to 1,542 s each on 8 vCPUs (Intel Xeon).", "vdW-DF2 single point, 2 runs (77 atoms): 117 to 154 s each on 16 vCPUs (AMD EPYC)."]}